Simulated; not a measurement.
{"formula": "Ga3AlN4", "space_group": "Cm", "property": "point defect", "of": {"defect": "Si on Al's site"}, "method": {"name": "HSE06 supercell at one k-point, with the atoms held where r²SCAN left them after a search in PBEsol, and corrected for its size", "program": "VASP 6.6.1, with our DFT code for the band gap and the permittivities, and pydefect 0.10.1 for the correction", "known_error": "Twenty donors' levels were 0.13 eV from measured ones on average, but the eight deeper than 0.1 eV were 0.3 off and the worst 1.2."}, "notes": ["Charges from +1 to −1 were calculated, in a supercell of 72 atoms whose images lie 9.5 Å apart. There, at one mean-value k-point, away from Γ, VASP relaxed eight defect structures with PBEsol, and then, with r²SCAN, the best at each charge that the defect held. A relaxation stops, often at its first step in the second functional, once it is predicted to gain under 4 meV more in the first or 8 meV in the second, and that gain is counted. One that runs out of steps may have up to 50 meV left. The size correction (after Kumagai and Oba) uses a static permittivity of 9.0 to 10.1 by axis.", "A DX centre isn't ruled out, since the search has missed that deep state of charge −1 in other such donors. Only the nearest neighbours are listed, so longer bonds may be left out.", "The remaining notes are on the crystal's structure and ground state.", "The gap in r²SCAN is typically 20 to 30% too narrow, by our tests."], "caution": "Some of these results are doubtful; see the notes after them.", "structure": {"cell": {"a": 11.647, "b": 3.164, "c": 5.477, "beta": 118.05}, "sites": [["Ga", "2a", 0, 0, 0], ["Ga", "2a", 0.2487, 0, 0.5817], ["Ga", "2a", 0.498, 0, 0.4964], ["Al", "2a", 0.7482, 0, 0.0808], ["N", "2a", 0.1908, 0, 0.1837], ["N", "2a", 0.4379, 0, 0.7712], ["N", "2a", 0.6879, 0, 0.6937], ["N", "2a", 0.9332, 0, 0.2651]], "relaxed_in": "r²SCAN", "starting_structure": "an ordered model of a disordered alloy, made by putting other elements into a structure from the Materials Project or the Crystallography Open Database and relaxing it with the learned potential PET-OMat"}, "values": {"host_band_gap_eV": 3.73, "stable_charges": [1, 0], "further_charges_may_be_stable": true, "transition_levels": [{"charges": "+1/0", "above_valence_band_eV": 3.69, "below_conduction_band_eV": 0.04, "kind": "shallow donor"}]}, "ground_state": {"method": "r²SCAN", "program": "our DFT code", "energy_above_hull_meV_per_atom": 4, "magnetic_order": "none"}, "notes_on_the_results": {"notes": ["VASP then ran HSE06 on two of the defect's structures and on the perfect cell, with the atoms held. Those are the states that were stable in r²SCAN or might become so, and the hybrid hasn't tested any other charge. The valence-band top is the perfect cell's highest level, moved by r²SCAN's step from its k-point to the true top, and the gap of 3.7 eV is HSE06's by our DFT code.", "As the Fermi level rises through the gap, the defect's charge goes from +1 to 0. (+1/0) is shallow: no deeper state of its electron was found, and a hydrogen-like model with a calculated band mass of 0.22 free-electron masses binds it by roughly 0.035 eV. No negative state was found to be stable in the gap.", "Counting from the valence-band top, the study from r²SCAN's energies, in the same gap, has (+1/0) shallow, about 0.035 eV from the conduction-band bottom by a hydrogen-like model.", "At a charge of +1, it has 4 N at 1.79 Å, where Al had 4 N at 1.90 Å.", "In HSE06 some of the charge is in a band at a charge of 0, so that state is left out.", "These further numbers aren't settled. A state at a charge of 0 isn't counted, since some of the charge is in a band. If it is counted, then by HSE06's own states, at +1 and 0, (+1/0) lies 0.56 eV inside the conduction band. The energy of so spread an electron depends on the cell. At its one k-point, the perfect crystal's lowest empty level lies 0.99 eV above the conduction-band bottom, and the electron gains up to 0.16 eV by exchange with itself.", "A shallow level's depth isn't the hybrid's own, since the model takes its mass and permittivity from the study in r²SCAN. HSE06 often makes so wide a gap too narrow, by a few tenths of an eV or, in the widest, by over 2 eV, so levels may lie further from one edge or both than is given, and one just inside the true gap may be missed.", "Another form of this crystal is 1 meV per atom lower, so this one may be unstable to a distortion that this supercell can't hold."]}, "run_times": {"this_property": ["Our DFT code, r²SCAN single point (8 atoms, 120 k-points): 7 s on 4 vCPUs (AMD EPYC).", "Our DFT code, HSE06 single point (8 atoms, 135 k-points): 28 s on 16 vCPUs (AMD EPYC).", "Our DFT code, r²SCAN single point with band energies (8 atoms, 243 k-points, bands at 4 k-points): 7 s on 4 vCPUs (AMD EPYC).", "Our DFT code, r²SCAN DFPT Γ-point phonons, permittivity and Born charges with their ground state (8 atoms, 200 k-points, further k-points of its own for the field's response): 19 s on 16 vCPUs (AMD EPYC).", "pydefect, finite-size charge corrections, 8 runs: 2 to 4 s each on 4 vCPUs, summing to 22 s.", "Its runs, timed or not, include those on the perfect crystal, and the semilocal search for the defect's structures."]}}